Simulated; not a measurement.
{"formula": "C15H11Br2MnN3", "space_group": "C2/c", "property": "refractive index and optical absorption", "method": {"name": "r²SCAN+rVV10 by independent particles, moved to HSE06's gap, without excitons, local fields, phonons or spin–orbit coupling", "program": "dft", "known_error": "We have no test on magnets, and in our tests on 54 other crystals with direct gaps over 1.2 eV, it missed the refractive index measured below the gap by 3% on average."}, "notes": ["The onsets share the error of HSE06's gap. We have no test on such magnets, and in our tests on 44 magnetic insulators of 3d metals HSE06 missed the measured gap by 0.7 eV on average.", "Coordinates of k are in the reciprocal axes of the conventional cell.", "The remaining notes are on the crystal's structure and ground state.", "Without a U, the gap in r²SCAN+rVV10 of a compound with moments on an open d shell can be several times too narrow.", "r²SCAN+rVV10 can choose the wrong magnetic order, or give one to a crystal that really has none."], "caution": "Some of these results are doubtful; see the notes after them.", "structure": {"cell": {"a": 16.834, "b": 9.374, "c": 11.434, "beta": 127.38}, "sites": [["Mn", "4e", 0, 0.2458, 0.25], ["C", "4e", 0, 0.72, 0.25], ["C", "8f", 0.0496, 0.0574, 0.7105], ["C", "8f", 0.0499, 0.206, 0.707], ["C", "8f", 0.1019, 0.0348, 0.1724], ["C", "8f", 0.1362, 0.2672, 0.149], ["C", "8f", 0.1575, 0.0181, 0.6289], ["C", "8f", 0.1938, 0.2226, 0.1062], ["C", "8f", 0.2048, 0.0775, 0.0966], ["N", "4e", 0, 0.0131, 0.25], ["N", "8f", 0.0919, 0.176, 0.1819], ["H", "4e", 0, 0.6045, 0.25], ["H", "8f", 0.087, 0.2633, 0.6703], ["H", "8f", 0.124, 0.3798, 0.1551], ["H", "8f", 0.1633, 0.1317, 0.6182], ["H", "8f", 0.2275, 0.3019, 0.08], ["H", "8f", 0.2493, 0.0369, 0.0642], ["Br", "8f", 0.1251, 0.3901, 0.4733]], "relaxed_in": "r²SCAN+rVV10", "starting_structure": "a measured one from the Crystallography Open Database"}, "values": {"refractive_index_at_long_wavelengths": 1.85, "electronic_permittivity": 3.44, "refractive_index_at_589_nm": 1.91, "refractive_index_at_589_nm_by_polarisation": {"at 56° from c": 1.62, "along b": 2.02, "at 18° from a": 2.06}, "birefringence_at_long_wavelengths": 0.385, "birefringence_at_589_nm": 0.44, "abbe_number": 19, "onset_of_direct_absorption_at_1_per_μm_eV": 3.02, "onset_above_band_gap_eV": 0.24, "onset_of_direct_absorption_at_10_per_μm_eV": 3.87, "direct_absorption_at_589_nm_per_μm": 0, "efficiency_of_an_ideal_solar_cell_0.5_μm_thick_by_direct_absorption_percent": 1.8}, "ground_state": {"method": "r²SCAN+rVV10", "program": "dft", "energy_above_hull_meV_per_atom": 187, "magnetic_order": "antiferromagnetic", "kind_of_order_is_decided_in_this_method": false}, "notes_on_the_results": {"notes": ["Every transition is moved up by 1.46 eV, which makes the least direct gap 2.79 eV, as in HSE06. That is also its band gap, to within 0.02 eV.", "The transition across r²SCAN+rVV10's least direct gap, at the zone-boundary point k = (1, 0, 0), is forbidden or nearly so: its Kane energy 2|p|²/m is under 0.01 eV. The first transition at that point whose mean Kane energy is 1 eV or more lies 2.08 eV higher.", "Some polarisation reaches 1 per μm at 2.99 eV, and each has done so by 3.66 eV. But they don't all reach it at once until 3.84 eV.", "Up to 10 eV, the mean ε₂, smoothed by 0.1 eV, has 6 peaks, of which the lowest in energy and the most prominent are 0.68 at 3.9 eV, 4.3 at 4.9 eV, 2.6 at 5.7 eV and 3.3 at 6.8 eV.", "Sunlight (AM1.5G) offers 3.2 mA/cm² above the band gap of 2.78 eV, of which a film 500 nm thick on a mirror, with no reflection at its front, absorbs 0.8. With only the radiative loss of a perfect absorber with that gap, a film's efficiency would be 1.8%. That is as uncertain as the absorption near the edge.", "The shift exceeds the gap that it corrects, so the strength of the absorption near the edge is uncertain. Where that absorption is strong, the index is uncertain too, even at long wavelengths. In a magnet one shift for all transitions is crude, and those within an ion's own shell, which colour many such crystals, are missing.", "The remaining notes are on the crystal's structure and ground state.", "Its volume ends 5% smaller than in the measured structure from which it began. The calculation leaves out thermal and zero-point expansion.", "The magnetic order is undecided, since the lowest states are too close to rank with confidence.", "The gap depends on the order: in r²SCAN+rVV10 and on the same k-points, another state, with a net moment of 5.0 μB per formula unit, has a gap that is 0.09 eV narrower."]}, "run_times": {"this_property": ["HSE06 single point with band energies (64 atoms, 16 k-points, bands at 4 k-points, spin-polarised): 3.8 min on 32 vCPUs (Intel Xeon).", "r²SCAN+rVV10 single point with independent-particle optics (64 atoms, 60 k-points, 291 bands, k·p interpolation between the k-points, spin-polarised): 6.7 min on 16 vCPUs (Intel Xeon).", "r²SCAN+rVV10 single point with independent-particle optics (64 atoms, 60 k-points, 1 k-point for the optics, 88 empty bands, spin-polarised): 2.3 min on 16 vCPUs (AMD EPYC).", "Together these used 4.4 vCPU-hours."]}}